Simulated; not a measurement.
{"material": "amorphous Ge₀.₉Si₀.₁O₂ on Ge", "family": "amorphous insulators on silicon, germanium and other cubic channels", "design": {"channel": "Ge", "host": "Ge", "guest": "Si", "share": 0.1, "nitrogen": 0}, "what": "one cell of amorphous Ge₀.₉Si₀.₁O₂", "formula": "Ge34O76Si4", "method": "Quenched from the melt with the learned potential PET-MAD, which also gave the vibrations, and relaxed with its cell in r²SCAN (our DFT code). The gap with vibrations is from one snapshot, so its difference from the gap at rest is noisy. A gap is at Γ. It passes over one filled level for every 20 anions, and up to as many empty ones that are spread over fewer than ten atoms. The optical permittivity is from r²SCAN in VASP.", "check_against_measurements": {"summary": "This method failed its check, against internal photoemission from one group on 12 channels and photoemission from seven groups on silicon. Between channels, a change in the insulator's conduction edge over the channel's valence edge was 0.68 eV off (root mean square), where 0.5 was allowed and predicting no change gives 0.70. A change of insulator was 0.69 eV off for electrons, against 0.64, and 0.87 for holes, against 0.92. Without silica, both were about twice as far off as predicting no change. Against internal photoemission, the conduction edges of insulators other than silica lay 0.5 eV too low on silicon, on average, and 0.5 eV too high on germanium. Barriers for holes were 0.7 eV too high on average, and Al₂O₃'s and HfO₂'s on silicon 0.9 to 2.3 eV too high. Nine of the alloy channels weren't compared, SiGe among them. The channel's gap, which the barrier for electrons subtracts, is unchecked, as are the density, the permittivity and the bonds.", "properties": {}}, "caveats": ["By our own rule, a cell is partly crystallised if its cations' strongest Bragg peak is over half a perfect crystal's. Glassy ones have 0.15 to 0.4 of it, and some lie between.", "The hybrid's gaps of these glasses can miss those of real films by about 2 eV either way. Silica's is 9.9 eV against a measured 8.9 (Afanas'ev and Stesmans, 2000)."], "quench_ps": 14.7, "partly_crystallised": false, "density_g_cm3": 3.559, "optical_permittivity_zz": 2.553, "gap_ev": {"r2scan": 3.973, "hse06": 5.203, "dielectric_dependent_pbe0": 7.492, "dielectric_dependent_pbe0_with_vibrations": 6.973}, "cations": {"Ge": {"anions_around": 4.029, "median_bond_angstrom": 1.748}, "Si": {"anions_around": 4.0, "median_bond_angstrom": 1.621}}, "largest_force_left_ev_angstrom": 0.036, "structure_from_learned_potential": {"lattice_angstrom": [[12.181, 0.0, 0.0], [0.0, 12.181, 0.0], [0.0, 0.0, 12.181]], "sites_fractional": [["O", 0.3235, 0.6114, 0.9457], ["Ge", 0.3442, 0.9604, 0.1447], ["O", 0.2787, 0.4878, 0.3307], ["O", 0.5933, 0.2796, 0.7368], ["Ge", 0.7013, 0.355, 0.6771], ["O", 0.0941, 0.0823, 0.2774], ["O", 0.587, 0.7557, 0.4839], ["O", 0.4742, 0.471, 0.7994], ["Ge", 0.0192, 0.8685, 0.7036], ["O", 0.9215, 0.1635, 0.9196], ["O", 0.229, 0.2679, 0.2797], ["Ge", 0.348, 0.5513, 0.0717], ["O", 0.4148, 0.0648, 0.2206], ["Si", 0.4921, 0.0504, 0.5547], ["O", 0.242, 0.6717, 0.7424], ["O", 0.3587, 0.7852, 0.5664], ["Ge", 0.7929, 0.0321, 0.3414], ["Ge", 0.2913, 0.148, 0.8128], ["O", 0.4857, 0.5082, 0.0766], ["Si", 0.6124, 0.8778, 0.4348], ["O", 0.1164, 0.0855, 0.4904], ["O", 0.7642, 0.7856, 0.8245], ["O", 0.3534, 0.8672, 0.7785], ["O", 0.1047, 0.5637, 0.9012], ["O", 0.9509, 0.7476, 0.2731], ["Ge", 0.2751, 0.7975, 0.682], ["O", 0.3189, 0.6536, 0.1689], ["O", 0.7703, 0.0979, 0.5599], ["Ge", 0.065, 0.8438, 0.0161], ["O", 0.5599, 0.9131, 0.8301], ["O", 0.5193, 0.292, 0.9544], ["Ge", 0.5581, 0.8177, 0.0992], ["O", 0.0365, 0.9892, 0.0174], ["O", 0.0248, 0.4933, 0.6887], ["O", 0.5444, 0.1692, 0.5289], ["O", 0.7773, 0.6197, 0.1597], ["O", 0.645, 0.3373, 0.14], ["Ge", 0.9967, 0.503, 0.8293], ["Si", 0.0514, 0.0259, 0.3904], ["O", 0.7535, 0.3287, 0.9411], ["O", 0.8238, 0.0411, 0.201], ["Ge", 0.2062, 0.6619, 0.8812], ["Ge", 0.8873, 0.7216, 0.8614], ["O", 0.6471, 0.9221, 0.136], ["Ge", 0.6823, 0.1907, 0.4957], ["Ge", 0.6225, 0.784, 0.8497], ["O", 0.9449, 0.7693, 0.9859], ["O", 0.0812, 0.8974, 0.3796], ["O", 0.1754, 0.1567, 0.8967], ["O", 0.5235, 0.9042, 0.3396], ["O", 0.6666, 0.1285, 0.0327], ["Ge", 0.9888, 0.4117, 0.3814], ["O", 0.2308, 0.1019, 0.6891], ["O", 0.4781, 0.576, 0.5883], ["Ge", 0.7389, 0.0186, 0.0877], ["Ge", 0.8688, 0.287, 0.8673], ["O", 0.8273, 0.3075, 0.7294], ["O", 0.5932, 0.5083, 0.2819], ["O", 0.2502, 0.0137, 0.0561], ["Ge", 0.404, 0.9826, 0.3409], ["Ge", 0.8726, 0.0534, 0.6445], ["O", 0.1669, 0.7943, 0.9258], ["Ge", 0.5494, 0.5575, 0.7123], ["Ge", 0.1019, 0.2185, 0.2373], ["O", 0.4066, 0.6679, 0.3818], ["O", 0.3887, 0.0571, 0.8704], ["O", 0.7028, 0.3255, 0.5362], ["O", 0.7493, 0.6591, 0.3609], ["O", 0.1518, 0.8659, 0.6495], ["O", 0.4545, 0.0358, 0.6789], ["O", 0.9803, 0.3738, 0.8875], ["O", 0.1689, 0.6922, 0.3439], ["Ge", 0.0463, 0.4001, 0.5833], ["Ge", 0.5388, 0.4225, 0.1814], ["O", 0.5866, 0.9599, 0.5359], ["O", 0.9303, 0.9257, 0.6055], ["O", 0.0039, 0.9494, 0.8233], ["O", 0.979, 0.7389, 0.7493], ["O", 0.7071, 0.1483, 0.3607], ["Ge", 0.6597, 0.6303, 0.2482], ["O", 0.8153, 0.9608, 0.9815], ["Ge", 0.4582, 0.6951, 0.5111], ["Ge", 0.1176, 0.1524, 0.6168], ["O", 0.3022, 0.9001, 0.274], ["Ge", 0.4859, 0.3284, 0.8194], ["O", 0.9279, 0.3589, 0.505], ["Ge", 0.6475, 0.2681, 0.0155], ["O", 0.9206, 0.0463, 0.4046], ["O", 0.0965, 0.2078, 0.095], ["O", 0.9343, 0.5123, 0.2984], ["O", 0.2698, 0.4334, 0.1055], ["Ge", 0.1382, 0.0942, 0.0193], ["O", 0.3865, 0.0349, 0.4717], ["O", 0.5595, 0.6919, 0.7601], ["Ge", 0.8942, 0.0266, 0.8821], ["O", 0.5597, 0.7226, 0.2058], ["O", 0.9852, 0.1397, 0.6721], ["O", 0.8773, 0.5786, 0.86], ["O", 0.9986, 0.3014, 0.2895], ["Si", 0.4428, 0.964, 0.7904], ["O", 0.8042, 0.0414, 0.77], ["O", 0.1368, 0.2948, 0.6199], ["Ge", 0.3014, 0.3819, 0.2379], ["O", 0.3564, 0.2743, 0.7905], ["O", 0.4274, 0.8706, 0.07], ["Ge", 0.2918, 0.6287, 0.308], ["O", 0.6792, 0.4962, 0.6932], ["O", 0.0996, 0.463, 0.4621], ["O", 0.4385, 0.3403, 0.2412], ["Ge", 0.8658, 0.6351, 0.2761], ["O", 0.6004, 0.7431, 0.9844], ["O", 0.1215, 0.8214, 0.1466], ["Ge", 0.0869, 0.7921, 0.2833], ["O", 0.7337, 0.9073, 0.3866]]}, "structure_after_r2scan": {"lattice_angstrom": [[11.748, 0.156, -0.094], [0.156, 12.123, 0.033], [-0.094, 0.033, 12.444]], "sites_fractional": [["O", 0.3421, 0.6203, 0.9457], ["Ge", 0.3342, 0.9692, 0.1507], ["O", 0.2424, 0.4818, 0.3009], ["O", 0.589, 0.274, 0.7362], ["Ge", 0.699, 0.3487, 0.678], ["O", 0.0819, 0.0972, 0.2813], ["O", 0.5892, 0.7412, 0.4853], ["O", 0.4675, 0.4688, 0.8016], ["Ge", 0.0096, 0.8565, 0.7082], ["O", 0.9221, 0.156, 0.9164], ["O", 0.2445, 0.2559, 0.244], ["Ge", 0.3669, 0.5522, 0.0661], ["O", 0.4157, 0.0566, 0.2366], ["Si", 0.4788, 0.0464, 0.5557], ["O", 0.2494, 0.6641, 0.74], ["O", 0.3485, 0.7708, 0.5526], ["Ge", 0.78, 0.0302, 0.3411], ["Ge", 0.2797, 0.1479, 0.813], ["O", 0.5116, 0.5121, 0.0767], ["Si", 0.6003, 0.8659, 0.4364], ["O", 0.1081, 0.1017, 0.4895], ["O", 0.7641, 0.7828, 0.8388], ["O", 0.3554, 0.8615, 0.7601], ["O", 0.1207, 0.556, 0.8998], ["O", 0.9721, 0.7815, 0.2511], ["Ge", 0.2726, 0.7876, 0.6714], ["O", 0.3341, 0.6455, 0.1693], ["O", 0.7489, 0.0873, 0.5654], ["Ge", 0.0759, 0.8447, 0.0117], ["O", 0.5575, 0.9113, 0.8334], ["O", 0.5147, 0.2913, 0.9526], ["Ge", 0.5515, 0.8157, 0.1039], ["O", 0.0404, 0.9897, 0.0108], ["O", 0.0173, 0.5011, 0.6934], ["O", 0.5256, 0.1655, 0.5221], ["O", 0.8048, 0.6336, 0.1559], ["O", 0.6545, 0.3251, 0.138], ["Ge", 0.0042, 0.4987, 0.8333], ["Si", 0.0451, 0.0378, 0.392], ["O", 0.7529, 0.3293, 0.934], ["O", 0.8156, 0.0406, 0.2052], ["Ge", 0.217, 0.66, 0.8767], ["Ge", 0.8917, 0.7148, 0.8745], ["O", 0.6351, 0.9265, 0.1355], ["Ge", 0.6685, 0.188, 0.4965], ["Ge", 0.6175, 0.7797, 0.858], ["O", 0.9556, 0.7638, 0.9936], ["O", 0.088, 0.9113, 0.3819], ["O", 0.1639, 0.1686, 0.8968], ["O", 0.4935, 0.8764, 0.3521], ["O", 0.6686, 0.1259, 0.0225], ["Ge", 0.0188, 0.4399, 0.3831], ["O", 0.2193, 0.0982, 0.6928], ["O", 0.4763, 0.5687, 0.5957], ["Ge", 0.7357, 0.0155, 0.0888], ["Ge", 0.873, 0.2835, 0.8644], ["O", 0.8315, 0.3008, 0.728], ["O", 0.6351, 0.5048, 0.2758], ["O", 0.2563, 0.0558, 0.0685], ["Ge", 0.3851, 0.9764, 0.351], ["Ge", 0.8533, 0.0406, 0.6516], ["O", 0.1752, 0.7941, 0.9179], ["Ge", 0.547, 0.5543, 0.7193], ["Ge", 0.0998, 0.2286, 0.2306], ["O", 0.4115, 0.6227, 0.3859], ["O", 0.3753, 0.0477, 0.8674], ["O", 0.6969, 0.3204, 0.5397], ["O", 0.7764, 0.6735, 0.3525], ["O", 0.1415, 0.8566, 0.6458], ["O", 0.4538, 0.0399, 0.681], ["O", 0.9904, 0.3657, 0.8837], ["O", 0.1849, 0.7079, 0.3391], ["Ge", 0.0438, 0.4124, 0.5874], ["Ge", 0.5605, 0.4264, 0.1838], ["O", 0.5721, 0.9496, 0.5338], ["O", 0.9078, 0.9092, 0.6155], ["O", 0.9966, 0.9378, 0.8253], ["O", 0.981, 0.7272, 0.7614], ["O", 0.6942, 0.1496, 0.3639], ["Ge", 0.6858, 0.6342, 0.2439], ["O", 0.8166, 0.9543, 0.9885], ["Ge", 0.4567, 0.6788, 0.5066], ["Ge", 0.1027, 0.1519, 0.6197], ["O", 0.2754, 0.9109, 0.2737], ["Ge", 0.4804, 0.3254, 0.8191], ["O", 0.9297, 0.397, 0.4919], ["Ge", 0.6495, 0.2671, 0.011], ["O", 0.9088, 0.0458, 0.4098], ["O", 0.0658, 0.2125, 0.0944], ["O", 0.9894, 0.5528, 0.3014], ["O", 0.2911, 0.4298, 0.0861], ["Ge", 0.1264, 0.1074, 0.0171], ["O", 0.3651, 0.0279, 0.4789], ["O", 0.557, 0.6877, 0.7682], ["Ge", 0.8866, 0.0197, 0.884], ["O", 0.5702, 0.7203, 0.2083], ["O", 0.9716, 0.1224, 0.6738], ["O", 0.8818, 0.5718, 0.8769], ["O", 0.0183, 0.3296, 0.2924], ["Si", 0.4377, 0.9619, 0.7856], ["O", 0.7878, 0.0372, 0.7769], ["O", 0.1141, 0.2936, 0.6355], ["Ge", 0.3065, 0.3807, 0.2197], ["O", 0.3478, 0.2719, 0.7891], ["O", 0.4124, 0.8686, 0.0822], ["Ge", 0.2926, 0.6174, 0.3012], ["O", 0.6811, 0.4903, 0.6998], ["O", 0.1273, 0.4666, 0.4816], ["O", 0.4507, 0.3642, 0.2526], ["Ge", 0.8978, 0.6629, 0.2679], ["O", 0.5901, 0.7418, 0.9897], ["O", 0.1487, 0.8352, 0.1358], ["Ge", 0.1164, 0.8206, 0.2754], ["O", 0.7168, 0.9061, 0.3806]]}, "run_times": ["r²SCAN and HSE06 on the channel's crystal in our DFT code (8 atoms): 44 s on 16 vCPUs (Intel Xeon).", "melt, quench and vibrations of the glass with PET-MAD, 6 runs (114 atoms): 1,705 to 5,040 s each on 4 vCPUs (AMD EPYC, Intel Xeon).", "r²SCAN relaxation of the glass in our DFT code, 6 runs (114 atoms): 172 to 354 s each on 16 vCPUs (AMD EPYC, Intel Xeon).", "levels of the glass in our DFT code, once with HSE06 and twice with dielectric-dependent PBE0, 6 runs (114 atoms): 438 to 730 s each on 16 vCPUs (AMD EPYC, Intel Xeon).", "melt and quench of the insulator on the channel with PET-MAD, 10 runs (245 atoms): 631 to 1,643 s each on 16 vCPUs (AMD EPYC, Intel Xeon).", "r²SCAN relaxation of the stack in our DFT code, 10 runs (245 atoms): 333 to 1,395 s each on 16 vCPUs (AMD EPYC, Intel Xeon)."]}